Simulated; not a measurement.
{"formula": "BaCuS3", "space_group": "P2_1", "property": "surface energy and work function", "of": {"face": "(1 0 0)", "termination": "S, with Ba at 1.71 Å beneath it as cut"}, "method": {"name": "r²SCAN+rVV10 on a slab", "program": "dft", "known_error": "In our r²SCAN tests, work functions were 0.2 eV too low on average and up to 0.7 (37 faces of 16 crystals), and five elements' mean surface energies within 21% of measurement; compounds' are untested."}, "notes": ["The surface stress is rough: in our test on one face of a metal, it went from 0.8 to 1.9 N/m with the mesh and the thickness.", "The cut isn't flat, but goes round some atoms.", "The cut breaks 8.1 Ba–S (3.14 to 3.32 Å) and 4.0 Cu–S (2.25 Å) bonds per nm², for the two new faces together.", "The slab is bare and stoichiometric. A learned potential (PET-OMat) chose its cut and starting positions, from which r²SCAN+rVV10 relaxed it. A reconstruction may have been missed, and no other thickness was tried."], "caution": "Some of these results are doubtful; see the notes after them.", "values": {"surface_energy_J_per_m2": 0.57, "work_function_eV": 5.19, "tensile_surface_stress_averaged_over_directions_N_per_m": 0.0, "outer_atoms_move_out_from_slab_middle_A": {"S": -0.03}}, "structure": {"cell": {"a": 4.926, "b": 6.29, "c": 7.888, "beta": 100.91}, "sites": [["Ba", "2a", 0.2556, 0, 0.2573], ["Cu", "2a", 0.4536, -0.0016, 0.845], ["S", "2a", 0.0984, 0.8928, 0.6399], ["S", "2a", 0.3008, 0.5041, 0.3764], ["S", "2a", 0.2991, 0.3035, 0.9419]], "relaxed_in": "r²SCAN+rVV10", "starting_structure": "a calculated one from the Alexandria database", "slab": {"atoms": 30, "thickness_A": 14.5, "surface_cell": {"a": 6.29, "b": 7.89, "gamma": 90.0}}}, "ground_state": {"method": "r²SCAN+rVV10", "program": "dft", "energy_above_hull_meV_per_atom": 64, "magnetic_order": "none"}, "notes_on_the_results": {"notes": ["Relaxing moves S atoms by up to 1.3 Å, so the values are of a face that has rearranged, and may no longer end as it was cut.", "Another cut of this face gives 0.53 J/m²."]}, "run_times": {"this_property": ["The learned potential PET-OMat, first guess at the structure, which DFT may not use (10 atoms): 13 s on 4 vCPUs (AMD EPYC).", "The learned potential PET-OMat, screening and relaxations of candidate slabs, 4 runs (at most 112 atoms): from 37 s (1 face) to 4.7 min (12 faces) on 16 vCPUs, summing to 7.8 min.", "r²SCAN+rVV10 relaxation in a fixed cell, 4 runs (cell with vacuum): from 34 s (20 atoms, 48 k-points, 4 steps) to 2.2 min (30 atoms, 30 k-points, 8 steps) on 16 vCPUs, summing to 4.6 min.", "r²SCAN+rVV10 single point, 4 runs: from 29 s (20 atoms, 99 k-points, cell with vacuum) to 69 s (20 atoms, 77 k-points, cell with vacuum) on 16 vCPUs, summing to 3.2 min.", "r²SCAN+rVV10 single point, 3 runs: from 71 s (10 atoms, 882 k-points) to 3.6 min (30 atoms, 63 k-points, cell with vacuum) on 4 vCPUs, summing to 7.2 min.", "Together these used 4.7 vCPU-hours.", "These runs were for 4 cuts of its faces together."]}}